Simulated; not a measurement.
{"formula": "SrLaB12", "space_group": "P4/mmm", "property": "orbital make-up of the electronic states", "method": {"name": "r²SCAN, with Löwdin's projections of the states", "program": "our DFT code", "known_error": "In our tests on 61 crystals, our DFT code and VASP agreed within 0.05 eV on a centre and 1 point on a share nine times in ten, but another choice of orbitals often changes a share by 10 to 60% of itself, and typically moves a centre by 0.1 eV, or by 0.3 for an early metal's d and 0.7 for a metal's p."}, "notes": ["Our DFT code projects the states on free atoms' orbitals, made orthogonal by Löwdin's method, and our own script averages over energy, so counts and shares are approximate.", "A shell's centre is the mean energy of the middle 80% of its filled states, over all its element's atoms, and its marks are the means around their 10% and 90% points. Its count includes its share of the bonds, so a formally empty shell has one too.", "Energies are from the Fermi level, and states are counted down to −12 eV, or −17 for La 5d and B 2p. A shell may have gaps between its marks, so its centre is a mean and needn't be a level. Weight in a distant band can pull a mark far out, and the centre too.", "Densities of states are of both spins, and are converged to about 5%, except beside narrow peaks and in dips. Those at the Fermi level are averaged over about 0.1 eV, so beside a steep edge they take in its tail.", "The rest of the states lies in shells that aren't named, such as most elements' outer s, or in no orbital, as between the atoms. Most metals' empty p shells aren't projected on, so their neighbours' counts and shares take in part of that weight.", "The empty d shell of Sr is projected on for the shares, and not for the counts.", "The d shells of Sr and La are wide enough to take in part of the neighbours' states, so their weight in the filled states and at the Fermi level can be too high.", "The f shell of La is empty in the free atom, so its count is mixed in from other states, and its weight in the filled states and at the Fermi level depends much on the projection."], "structure": {"cell": {"a": 4.166, "c": 8.34}, "sites": [["Sr", "1a", 0, 0, 0], ["La", "1b", 0, 0, 0.5], ["B", "2h", 0.5, 0.5, 0.1013], ["B", "2h", 0.5, 0.5, 0.3997], ["B", "8t", 0.2015, 0.5, 0.2507]], "relaxed_in": "r²SCAN", "starting_structure": "a calculated one from the Materials Project"}, "values": {"filled_shells": {"La 5d": {"electrons_per_atom": 1.6, "centre_eV": -4.68, "lower_mark_eV": -9.9, "upper_mark_eV": -0.5}, "La 4f": {"electrons_per_atom": 0.2, "centre_eV": -3.01, "lower_mark_eV": -6.8, "upper_mark_eV": -0.4}, "B 2p": {"electrons_per_atom": 2.5, "centre_eV": -5.43, "lower_mark_eV": -11.5, "upper_mark_eV": -2.5}}, "states_at_the_fermi_level_per_eV_per_atom": 0.076, "mean_states_per_eV_per_atom_in_ranges_from_the_fermi_level": {"−1.5 to 0 eV": 0.051, "−0.3 to 0 eV": 0.07, "0 to 0.3 eV": 0.087, "0 to 1.5 eV": 0.19}, "shares_at_the_fermi_level_percent": {"B 2p": 49, "La 5d": 30, "Sr 4d": 9, "La 4f": 9, "the rest": 3}, "states_at_the_fermi_level_per_eV_per_atom_of_its_element": {"Sr 4d": 0.1, "La 5d": 0.32, "La 4f": 0.097, "B 2p": 0.043}}, "ground_state": {"method": "r²SCAN", "program": "our DFT code", "energy_above_hull_meV_per_atom": 0, "magnetic_order": "none"}, "notes_on_the_results": {"notes": ["Within 1.5 eV of the Fermi level the density of states, per eV and atom and averaged over about 0.1 eV, is highest (0.50) at the upper end of that range. Within 1.5 eV of the Fermi level it is lowest (0.034) at −1.15 eV."]}, "run_times": {"this_property": ["Our DFT code, r²SCAN single point with density of states, 2 runs (14 atoms, 405 k-points, 2,048-point k-mesh for the density of states): 13 to 14 s each on 16 vCPUs (AMD EPYC).", "Of these, the runs added for the analysis of the shells (methods run: r²SCAN) used 3.7 vCPU-minutes.", "Of these, the runs added for the analysis of the Fermi level (methods run: r²SCAN) used 3.5 vCPU-minutes.", "A calculation may also rest on runs that weren't added for it."]}}